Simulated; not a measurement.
{"property": "capture of carriers at a defect's level", "host": "zinc-blende CdTe", "formula": "CdTe", "space_group": "F-43m", "defect": "Cr on a site of Cd", "symbol": "Cr_Cd", "level": "(+1/0)", "series": ["Capture at the levels of Cr_Cd in zinc-blende CdTe", "Capture at the (+1/0) level of Cr_Cd in zinc-blende CdTe, alone and with a neighbouring defect", "Capture at the (+1/0) level of defects on a site of Cd in zinc-blende CdTe", "Capture at the (+1/0) level of Cr on a cation's site, in several hosts"], "method": "Every value is calculated by DFT, and not measured, in our plane-wave PAW DFT code. Each is under its method's name: the screened hybrid HSE06; DD-r²SCAN, which is r²SCAN with a share of 1/ε∞ = 0.133 of unscreened exact exchange; the middle-range hybrid HISS; or plain r²SCAN, whose gap is too narrow. The cell has 216 sites, on r²SCAN's lattice, with one mean-value k-point and smooth cutoffs centred on 390 eV (HSE06 and HISS) and 540 eV (DD-r²SCAN and r²SCAN). The defect's runs and the band edges take large frozen cores for Cd and Te. Each charge's start came from a search of many sites, shapes and spins in r²SCAN and HSE06. HSE06 relaxed those starts. To find two states that a downhill path joins, one charge's structure is then given the other charge and relaxed. Each method relaxed both states at those spins, and followed each along the line through the minima, with closed shells kept unpolarised. Lower electronic states were searched for at both minima's structures, and not at the other points. The points take a looser SCF tolerance than the default, which moved a test's energy by under 0.2 meV. Where the carrier leaves its orbital on the defect, the difference of the two curves is extended as a straight line. Levels have Kumagai and Oba's correction (Phys. Rev. B 89, 195205), and count from that method's own band edges. The ions beyond the cell are added, as a second vibration that a point charge displaces, to the relaxation energies, Huang–Rhys factors, light, barriers and cross-sections. Cross-sections follow Alkauskas, Yan and Van de Walle (Phys. Rev. B 90, 075202), on each method's anharmonic curves. All take HSE06's electron–phonon coupling with the bands within 26 meV of the edge, uncorrected for the cell's charge, and a point charge's Sommerfeld factor at HSE06's harmonic mean mass. That analysis is by our own code. There is no spin–orbit coupling, dispersion term, vibrational entropy or narrowing of the gap by vibrations.", "lab_check": {"result": "This kind missed most of the marks that were set before it was compared with measurements. Only its levels passed. The figures are HSE06's, mostly for Si, Ge and GaN, and no gate oxide or silicon nitride was checked.", "levels": "Passed in HSE06 and DD-r²SCAN, and missed in the other two. 55 of 57 were found, and missed by 0.13 eV on average (10% of the gap), and by up to 0.67. DD-r²SCAN's missed by 0.13, HISS's by 0.18 and r²SCAN's by 0.28. Differences within a host missed by 0.14 eV, which is 90% of their mean size, though those over 0.2 eV had the right sign in 93% of pairs. The only three in oxides (Ga₂O₃ and ZnO) were all about 0.4 eV too shallow (34 to 71% of their depth). HSE06's gaps of GaN and AlN are 8% too narrow, and the other hybrids' 5 to 16% too wide. Oxides' gaps may be further off.", "relaxation_energies": "Missed. 20 were too large by 0.17 eV on average (53% of the measured mean), as an offset and not a factor, and the other hybrids' were larger still. In GaN about 0.07 eV of that comes from how the measured ones are defined. Changes within a host were good to 28%, and those over 0.1 eV had the right sign in 96% of pairs. Ten phonon energies were 37% too low, largely as they leave out the ions beyond the cell.", "light": "Missed. All 16 energies were too low, by 0.45 eV on average (17%; DD-r²SCAN's missed by 12% and HISS's by 11%) and by up to 1.3 in ZnO, though changes over 0.2 eV within a host all had the right sign. Ten widths in GaN were within 11% on average, but their order was unreliable.", "cross_sections": "Missed badly. 30 of 44 got a value. The 16 that release under three times their relaxation energy were off by a median factor of 10, and by up to 10⁵. The other 14 were off by a median factor of about 6,000, and by up to 10¹⁰ or more, nearly all too low, as were all 7 at attractive centres.", "barriers": "Missed. The cross-sections' own had a value for only 11, which missed by 0.02 eV on average, or as much as their size. Of the 16 classical barriers on the curves, 8 were under 0.1 eV, and the rest were 0.12 to 2.3 eV. So a high barrier or a small cross-section here doesn't show that the real capture is slow."}, "known_error": "A random sample, of 69 levels of 25 defects, was repeated in HSE06 in a cell about twice as large, at one k-point. In gaps over 2 eV the levels moved by 0.3% of the gap on average, the relaxation energies by 1.5% of their mean and the barriers by 5% of theirs. In narrower gaps those were 1.3%, 7% and 27%, the last mostly in a few cases. Cross-sections typically moved under twofold, but at worst by over 10⁵ (in Ge). By the later, fuller set of those repeats, about one in nine distances between the minima, and one in seven Huang–Rhys factors, moved by 10% or more. Searching 26 crossings in all coordinates changed their barriers by about 20% of their mean, and lowered 5 by over 0.1 eV. In a small cell, VASP's HSE06 repeated 172 sums of the two relaxation energies to 0.3% of their mean in the wider gaps, and to 0.5% in the narrower. In one more it ended in another electronic state, and was 55% higher. A barrier that rests on an extended curve is rough. Searching 47 defects again, with three times the random moves, found a state that was over 0.1 eV lower at 5 of their 154 stable charges (3%), all in oxides.", "definitions": "Q is the mass-weighted distance along the straight line from the higher charge's minimum (x = 0) to the lower's (x = 1). A charge's relaxation energy is its energy at the other's structure above its own minimum. Its phonon energy is from the cell's curvature along Q about that minimum, and its Huang–Rhys factor counts the phonons in its relaxation. A barrier on the curves is the least classical energy at which the two states meet, with the carrier at its band's edge. Tunnelling or a crossing off the line can make a real activation energy far lower, and a repulsive centre's field adds to it. Marcus's is (released − λ)²/4λ, for the mean relaxation energy λ, where the two are within twofold. A capture is inverted if it releases more than the final charge's relaxation energy. Light's energies are vertical ones, between the level and that band's edge. They're given where they lie in the gap and both charges keep the carrier on the defect, and don't show that it glows. A width is at half height, for a Gaussian. It takes one vibration along the line for all those in the cell, and so is narrower than they would give wherever soft and stiff ones both take part. A cross-section is for direct capture by many phonons alone, into one final structure, and is the coefficient over √(3kT/m), with the density-of-states mass. It leaves out capture through excited or hydrogen-like states, other vibrations, Auger capture and light, so a real one can be far larger. The carrier is taken to be in its band, though many oxides trap holes by themselves. A host's atom between the sites, with an empty site beside it, has sometimes just swung aside by about 1 Å, with its bonds whole. A small v is a vacancy.", "notes_with_values_in_HSE06_unless_they_name_another_method": ["Some of these results are doubtful; see the notes after them."], "band_gap_eV": {"HSE06": 1.51, "DD-r²SCAN": 1.8, "HISS": 1.85, "r²SCAN": 1.17}, "level_above_valence_band_eV": {"HSE06": 0.04, "DD-r²SCAN": 0.23, "r²SCAN": 0.21}, "distance_between_the_minima_u½Å": {"HSE06": 4.48, "DD-r²SCAN": 4.61, "r²SCAN": 5.52}, "longest_move_of_an_atom_Å": {"HSE06": 0.17, "DD-r²SCAN": 0.17, "r²SCAN": 0.17}, "part_of_each_relaxation_energy_from_ions_beyond_the_cell_eV": 0.04, "states": [{"charge": 1, "net_spin_μB": 3, "structure_in_HSE06": "One Cr lies on a 4-fold site of Cd, with 4 Te at 2.68 to 2.70 Å.", "relaxation_is_a_rough_one_from_an_extended_curve_in": "HSE06 and DD-r²SCAN", "relaxation_energy_eV": {"HSE06": 0.19, "DD-r²SCAN": 0.2, "r²SCAN": 0.15}, "phonon_energy_meV": {"HSE06": 8, "DD-r²SCAN": 8, "r²SCAN": 6}, "Huang_Rhys_factor": {"HSE06": 21.0, "DD-r²SCAN": 22.0, "r²SCAN": 22.0}}, {"charge": 0, "net_spin_μB": 4, "structure_in_HSE06": "One Cr lies on a 4-fold site of Cd, with 4 Te at 2.75 to 2.77 Å.", "relaxation_energy_eV": {"HSE06": 0.22, "DD-r²SCAN": 0.22, "r²SCAN": 0.18}, "phonon_energy_meV": {"HSE06": 9, "DD-r²SCAN": 9, "r²SCAN": 7}, "Huang_Rhys_factor": {"HSE06": 23.0, "DD-r²SCAN": 23.0, "r²SCAN": 23.0}}], "electron_capture": {"reaction": "Cr_Cd(+1) + e⁻ → Cr_Cd(0)", "centre": "attractive", "energy_released_eV": {"HSE06": 1.47, "DD-r²SCAN": 1.56, "r²SCAN": 0.97}, "barrier_rests_on_an_extended_curve_in": "HSE06, DD-r²SCAN and r²SCAN", "barrier_on_the_curves_eV": {"HSE06": 1.63, "DD-r²SCAN": 1.97, "r²SCAN": 0.98}, "Marcus's_barrier_eV": {"HSE06": 1.91, "DD-r²SCAN": 2.18, "r²SCAN": 0.98}, "emitted_light_eV": {"HSE06": 1.25, "DD-r²SCAN": 1.34, "r²SCAN": 0.79}, "its_width_at_0_K_eV": {"HSE06": 0.12, "DD-r²SCAN": 0.12, "r²SCAN": 0.09}, "absorbed_light_that_frees_the_carrier_eV": {"r²SCAN": 1.12}, "doubts_on_the_cross_section": "In HSE06 the capture releases over three times its relaxation energy, where one vibration gives far too little, and other routes usually take over. The coupling along the line is very weak, as it is where symmetry forbids it, so other vibrations, or a band just past the edge, may carry the capture. An attractive centre often captures much faster through its hydrogen-like states.", "direct_multiphonon_cross_section_at_300_K_cm²": {"HSE06": "under 1e-24", "DD-r²SCAN": "under 1e-24", "r²SCAN": "under 1e-24"}, "in_HSE06": {"coupling_eV_per_u½Å": 0.0001, "coupling_taken_at": "Cr_Cd(+1)", "Sommerfeld_factor_at_300_K": 4.8}}, "hole_capture": {"reaction": "Cr_Cd(0) + h⁺ → Cr_Cd(+1)", "centre": "neutral", "energy_released_eV": {"HSE06": 0.04, "DD-r²SCAN": 0.23, "r²SCAN": 0.21}, "barrier_rests_on_an_extended_curve_in": "HSE06, DD-r²SCAN and r²SCAN", "barrier_on_the_curves_eV": {"HSE06": 0.03, "DD-r²SCAN": 0.0, "r²SCAN": 0.01}, "Marcus's_barrier_eV": {"HSE06": 0.03, "DD-r²SCAN": 0.0, "r²SCAN": 0.0}, "emitted_light_eV": {"r²SCAN": 0.05}, "absorbed_light_that_frees_the_carrier_eV": {"HSE06": 0.27, "DD-r²SCAN": 0.46, "r²SCAN": 0.38}, "doubts_on_the_cross_section": "A value over 5.4e-14 cm² passes what s-wave scattering allows at 300 K, so it only shows that the capture is very fast.", "direct_multiphonon_cross_section_at_300_K_cm²": {"HSE06": 7.2e-15, "DD-r²SCAN": 6.8e-14, "r²SCAN": 1.1e-13}, "its_range_among_the_hybrids_in_decades": 1.0, "in_HSE06": {"coupling_eV_per_u½Å": 0.011, "coupling_taken_at": "Cr_Cd(+1)", "Sommerfeld_factor_at_300_K": 1.0, "coefficient_at_300_K_cm³_per_s": 9.5e-08, "cross_section_cm²": {"150 K": 4.5e-15, "450 K": 7.3e-15}, "its_activation_energy_near_300_K_eV": 0.01}}, "agreement_between_methods": {"the_level_lies": {"in the gap's lower half": "HSE06, DD-r²SCAN and r²SCAN"}, "the_lower_barrier_on_the_curves_is": {"the hole's": "HSE06, DD-r²SCAN and r²SCAN"}, "the_electron's_capture_is": {"inverted": "HSE06, DD-r²SCAN and r²SCAN"}, "the_hole's_capture_is": {"not inverted": "HSE06", "inverted": "DD-r²SCAN and r²SCAN"}, "range_of_λ_among_the_hybrids_as_percent_of_its_mean": 1}, "atoms_in_HSE06": {"orbital_that_takes_the_carrier": "By Löwdin's projections at x = 0.5 and one k-point, which can make like atoms differ, it has 32% on Cr1 (mostly d), 16% on Te4 (mostly p) and 16% on Te3 (mostly p), and 8% on the half of the atoms that is furthest from the defect.", "bonds_and_near_distances_that_change_most_Å_from_+1_to_0": ["Cd2–Te4 2.916 → 2.837", "Cd1–Te3 2.916 → 2.837", "Te2–Cr1 2.694 → 2.765", "Te1–Cr1 2.685 → 2.755", "Te3–Cr1 2.697 → 2.760", "Te4–Cr1 2.699 → 2.759"], "columns": "atom | place at x = 0, in Å from the defect's middle | move to x = 1, in Å | moments at x = 0 and 1, in μB | Bader charges likewise", "nearest_atoms": ["Cr1 | 0.00 0.00 0.00 | 0.01 -0.02 0.12 | 3.57 3.85 | 1.03 1.01", "Te1 | 1.64 -1.64 -1.35 | 0.01 -0.01 -0.02 | -0.08 0.01 | -0.69 -0.72", "Te2 | -1.63 1.62 -1.40 | 0.01 -0.01 0.01 | -0.04 0.02 | -0.73 -0.72", "Te3 | 1.54 1.49 1.64 | 0.11 0.13 -0.01 | -0.13 0.02 | -0.64 -0.72", "Te4 | -1.49 -1.54 1.64 | -0.13 -0.11 -0.01 | -0.13 0.02 | -0.64 -0.72", "Cd1 | 3.27 3.24 0.08 | 0.06 0.06 0.02 | 0.00 0.01 | 0.62 0.62", "Cd2 | -3.25 -3.27 0.08 | -0.06 -0.06 0.02 | 0.00 0.01 | 0.62 0.62"]}, "curves_in_HSE06": {"columns": "x | Q in u½Å | the cell's energy in eV above its own minimum, of Cr_Cd(+1) | of Cr_Cd(0). Brackets mark a point that the curve leaves out, as one charge's electrons are changing their state there or before it, and a dash one that wasn't obtained.", "points": ["-3.95 | -17.68 | 2.622 | –", "-2.93 | -13.13 | 1.409 | –", "-1.94 | -8.69 | 0.606 | –", "-0.97 | -4.32 | 0.148 | (0.644)", "0.00 | 0.00 | 0.000 | 0.183", "0.25 | 1.12 | 0.010 | 0.104", "0.50 | 2.24 | 0.037 | 0.047", "0.75 | 3.36 | (0.074) | 0.012", "1.00 | 4.48 | (0.106) | 0.000", "1.87 | 8.37 | (0.295) | 0.146", "2.75 | 12.32 | (0.762) | 0.609", "3.63 | 16.26 | (1.554) | 1.406", "4.55 | 20.38 | – | 2.602"]}, "host_crystal": {"primitive_cell_Å": ["3.2787 -3.2787 0.0000", "-3.2787 0.0000 -3.2787", "3.2787 3.2787 0.0000"], "supercell_matrix": [[-3, -6, -3], [-3, 0, 3], [-3, 0, -3]], "nearest_image_Å": 19.7, "means_over_directions_in_r²SCAN": {"optical_permittivity": 7.52, "static_permittivity": 10.7, "mean_longitudinal_optical_phonon_meV": 20}, "masses_of_one_band_and_valley_in_HSE06": {"electron": {"density_of_states": 0.097, "harmonic_mean": 0.097}, "hole": {"density_of_states": 0.79, "harmonic_mean": 0.22}}}, "notes_on_the_results": {"notes_with_values_in_HSE06_unless_they_name_another_method": ["In HISS a carrier spread over the cell on relaxing, so there are no values."]}, "run_times": ["HSE06 relaxation and search for lower electronic states in our DFT code, 3 runs (216 atoms): 133 to 152 s each on one H100.", "HSE06 in our DFT code: both charges' relaxations, the points of both curves, and the searches for lower electronic states (216 atoms): 1,160 s on one H100.", "HSE06 relaxation of the perfect supercell, and band edges in the primitive cell, in our DFT code (216 atoms): 16 s on one H100.", "HSE06 electron–phonon couplings with the band edges in our DFT code (216 atoms): 425 s on one H100.", "DD-r²SCAN in our DFT code: both charges' relaxations, the points of both curves, and the searches for lower electronic states (216 atoms): 2,247 s on one H100.", "DD-r²SCAN relaxation of the perfect supercell, and band edges in the primitive cell, in our DFT code (216 atoms): 25 s on one H100.", "HISS in our DFT code: both charges' relaxations, the points of both curves, and the searches for lower electronic states (216 atoms): 1,354 s on one H100.", "HISS relaxation of the perfect supercell, and band edges in the primitive cell, in our DFT code (216 atoms): 27 s on one H100.", "r²SCAN in our DFT code: both charges' relaxations, the points of both curves, and the searches for lower electronic states (216 atoms): 12,390 s on 32 vCPUs (AMD EPYC 9755).", "r²SCAN relaxation of the perfect supercell, and band edges in the primitive cell, in our DFT code (216 atoms): 107 s on 32 vCPUs (Intel Xeon)."]}